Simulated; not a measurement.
{"formula": "LiVPt6", "space_group": "P4/mmm", "property": "orbital make-up of the electronic states", "method": {"name": "r²SCAN, with Löwdin's projections of the states", "program": "our DFT code", "known_error": "In our tests on 61 crystals, our DFT code and VASP agreed within 0.05 eV on a centre and 1 point on a share nine times in ten, but another choice of orbitals often changes a share by 10 to 60% of itself, and typically moves a centre by 0.1 eV, or by 0.3 for an early metal's d and 0.7 for a metal's p."}, "notes": ["Our DFT code projects the states on free atoms' orbitals, made orthogonal by Löwdin's method, and our own script averages over energy, so counts and shares are approximate.", "A shell's centre is the mean energy of the middle 80% of its filled states, over all its element's atoms, and its marks are the means around their 10% and 90% points. Its count includes its share of the bonds, so a formally empty shell has one too.", "Energies are from the Fermi level, and states are counted down to −12 eV, or −17 for V 3d. A shell may have gaps between its marks, so its centre is a mean and needn't be a level. Weight in a distant band can pull a mark far out, and the centre too.", "Densities of states are of both spins, and are converged to about 5%, except beside narrow peaks and in dips. Those at the Fermi level are averaged over about 0.1 eV, so beside a steep edge they take in its tail.", "The rest of the states lies in shells that aren't named, such as most elements' outer s, or in no orbital, as between the atoms. Most metals' empty p shells aren't projected on, so their neighbours' counts and shares take in part of that weight.", "These states are calculated without spin–orbit coupling, which would split Pt 5d.", "The remaining notes are on the crystal's structure and ground state.", "r²SCAN can give a metal moments that are too large, or that the real one lacks, and can choose the wrong order."], "values": {"filled_shells": {"V 3d": {"electrons_per_atom": 3.8, "centre_eV": -2.57, "lower_mark_eV": -6.0, "upper_mark_eV": -0.4}, "Pt 5d": {"electrons_per_atom": 8.9, "centre_eV": -3.69, "lower_mark_eV": -6.2, "upper_mark_eV": -1.2}}, "states_at_the_fermi_level_per_eV_per_atom": 0.84, "mean_states_per_eV_per_atom_in_ranges_from_the_fermi_level": {"−1.5 to 0 eV": 0.78, "−0.3 to 0 eV": 0.68, "0 to 0.3 eV": 0.8, "0 to 1.5 eV": 0.76}, "shares_at_the_fermi_level_percent": {"Pt 5d": 73, "V 3d": 20, "the rest": 7}, "states_at_the_fermi_level_per_eV_per_atom_of_its_element": {"V 3d": 1.35, "Pt 5d": 0.81}}, "structure": {"cell": {"a": 3.874, "c": 7.689}, "sites": [["Li", "1a", 0, 0, 0], ["V", "1b", 0, 0, 0.5], ["Pt", "1c", 0.5, 0.5, 0], ["Pt", "1d", 0.5, 0.5, 0.5], ["Pt", "4i", 0, 0.5, 0.2518]], "relaxed_in": "r²SCAN", "starting_structure": "a calculated one from the Alexandria database"}, "ground_state": {"method": "r²SCAN", "program": "our DFT code", "energy_above_hull_meV_per_atom": 0, "magnetic_order": "antiferromagnetic"}, "notes_on_the_results": {"notes": ["Within 1.5 eV of the Fermi level the density of states, per eV and atom and averaged over about 0.1 eV, is highest (1.11) at the lower end of that range. Within 1.5 eV of the Fermi level it is lowest (0.51) at +1.10 eV."]}, "run_times": {"this_property": ["Our DFT code, r²SCAN single point with density of states (16 atoms, 7×7×7 k-mesh, 13×13×13 k-mesh for the density of states, spin-polarised): 62 s on 16 vCPUs (AMD EPYC)."]}}